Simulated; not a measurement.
{"formula": "TiVMnFe", "space_group": "F-43m", "property": "orbital make-up of the electronic states", "method": {"name": "r²SCAN, with Löwdin's projections of the states", "program": "our DFT code", "known_error": "In our tests on 61 crystals, our DFT code and VASP agreed within 0.05 eV on a centre and 1 point on a share nine times in ten, but another choice of orbitals often changes a share by 10 to 60% of itself, and typically moves a centre by 0.1 eV, or by 0.3 for an early metal's d and 0.7 for a metal's p."}, "notes": ["Our DFT code projects the states on free atoms' orbitals, made orthogonal by Löwdin's method, and our own script averages over energy, so counts and shares are approximate.", "A shell's centre is the mean energy of the middle 80% of its filled states, over all its element's atoms, and its marks are the means around their 10% and 90% points. Its count includes its share of the bonds, so a formally empty shell has one too.", "Energies are from the Fermi level, and states are counted down to −12 eV, or −17 for Ti 3d and V 3d. A shell may have gaps between its marks, so its centre is a mean and needn't be a level. Weight in a distant band can pull a mark far out, and the centre too.", "Densities of states are of both spins, and are converged to about 5%, except beside narrow peaks and in dips. Those at the Fermi level are averaged over about 0.1 eV, so beside a steep edge they take in its tail.", "The rest of the states lies in shells that aren't named, such as most elements' outer s, or in no orbital, as between the atoms. Most metals' empty p shells aren't projected on, so their neighbours' counts and shares take in part of that weight.", "The remaining notes are on the crystal's structure and ground state.", "r²SCAN puts the magnetic metals Cr, Fe and Co too low in energy beside many of their compounds, so one that has been made can seem unstable, most of all where that element is among its competing phases.", "r²SCAN can give a metal moments that are too large, or that the real one lacks, and can choose the wrong order."], "structure": {"cell": {"a": 5.973}, "sites": [["Ti", "4a", 0, 0, 0], ["V", "4b", 0.5, 0.5, 0.5], ["Mn", "4c", 0.25, 0.25, 0.25], ["Fe", "4d", 0.75, 0.75, 0.75]], "relaxed_in": "r²SCAN", "starting_structure": "a calculated one from the Alexandria database"}, "values": {"filled_shells": {"Ti 3d": {"electrons_per_atom": 3.0, "centre_eV": -1.9, "lower_mark_eV": -3.9, "upper_mark_eV": -0.3}, "V 3d": {"electrons_per_atom": 3.9, "centre_eV": -2.13, "lower_mark_eV": -3.7, "upper_mark_eV": -0.7}, "Mn 3d": {"electrons_per_atom": 5.9, "centre_eV": -2.21, "lower_mark_eV": -3.6, "upper_mark_eV": -0.7}, "Fe 3d": {"electrons_per_atom": 6.8, "centre_eV": -2.58, "lower_mark_eV": -3.8, "upper_mark_eV": -0.9}}, "states_at_the_fermi_level_per_eV_per_atom": 0.59, "mean_states_per_eV_per_atom_in_ranges_from_the_fermi_level": {"−1.5 to 0 eV": 0.96, "−0.3 to 0 eV": 0.83, "0 to 0.3 eV": 0.52, "0 to 1.5 eV": 0.99}, "shares_at_the_fermi_level_percent": {"Ti 3d": 24, "Mn 3d": 23, "V 3d": 18, "Fe 3d": 16, "the rest": 19}, "states_at_the_fermi_level_per_eV_per_atom_of_its_element": {"Ti 3d": 0.55, "V 3d": 0.43, "Mn 3d": 0.55, "Fe 3d": 0.36}}, "ground_state": {"method": "r²SCAN", "program": "our DFT code", "energy_above_hull_meV_per_atom": 76, "magnetic_order": "ferrimagnetic"}, "notes_on_the_results": {"notes": ["Within 1.5 eV of the Fermi level the density of states, per eV and atom and averaged over about 0.1 eV, is highest (2.13) at the upper end of that range. Within 1.5 eV of the Fermi level it is lowest (0.53) at +0.15 eV."]}, "run_times": {"this_property": ["Our DFT code, r²SCAN single point with density of states (4 atoms, 10×10×10 k-mesh, 19×19×19 k-mesh for the density of states, spin-polarised): 80 s on 4 vCPUs (Intel Xeon)."]}}